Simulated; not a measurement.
{"formula": "Sr3Mg2Cu2As4", "space_group": "P-3m1", "property": "lattice thermal conductivity", "of": {"temperature_K": 600}, "method": {"name": "the phonons' Boltzmann equation with three-phonon, four-phonon and isotope scattering, and wave-like tunnelling between branches, on forces from r²SCAN", "program": "The DFT code, phono3py 4.13 and FourPhonon 1.3, with our own scripts for the force constants", "known_error": "In our test of r²SCAN near 300 K on 44 crystals that are bonded in three dimensions, it lay typically 13% above single crystals' measured values and 50% above polycrystals', and one in ten was off by a factor of 2."}, "notes": ["The crystal is taken as perfectly ordered, and any mixing of its elements on one kind of site, as in a solid solution, would usually lower the conductivity, and greatly if their masses differ widely.", "The conductivity is a mean over directions, for the perfect lattice as it is at 0 K, whether or not that survives to this temperature.", "The force constants were fitted to the forces in 92 randomly displaced supercells, with Born charges found by perturbation theory with r²SCAN.", "The strongest bonds set the cubic forces' share, which says little of a loosely held atom.", "The carriers' medians are weighted by the heat that each mode carries, and that of the free path needn't be the product of the other two. These medians follow whichever modes still carry the heat, so more scattering can raise them.", "Branches are counted from the lowest at each wavevector.", "The phonons' mesh has 675 wavevectors, and a listed mode's share of the heat is that of all its equivalent wavevectors together. The modes nearest Γ also stand for the longer waves that the mesh misses, so their shares, and those of the lowest frequencies, depend on the mesh.", "Tunnelling between branches is in the conductivity, and is left out of the shares of the heat and of the medians.", "An element's sites are numbered in the order in which the structure lists them.", "Wavevectors q are in the reciprocal axes of the conventional cell."], "structure": {"cell": {"a": 4.317, "c": 15.979}, "sites": [["Sr", "1a", 0, 0, 0], ["Sr", "2c", 0, 0, 0.265], ["Mg", "2d", "1/3", "2/3", 0.4405], ["Cu", "2d", "1/3", "2/3", 0.867], ["As", "2d", "1/3", "2/3", 0.1325], ["As", "2d", "1/3", "2/3", 0.6113]], "relaxed_in": "r²SCAN", "starting_structure": "a calculated one from the Alexandria database"}, "values": {"conductivity_W_per_m_K": 2.0, "conductivity_by_axis_W_per_m_K": {"a": 2.2, "b": 2.2, "c": 1.6}, "isotopically_pure_conductivity_W_per_m_K": 2.0, "conductivity_in_100_nm_grains_W_per_m_K": 1.6, "conductivity_by_axis_within_one_100_nm_grain_W_per_m_K": {"a": 1.8, "b": 1.8, "c": 1.3}, "frequency_below_which_heat_is_carried_in_100_nm_grains_cm-1": {"50%": 69, "90%": 136}, "percent_of_heat_by_the_lowest_three_branches_in_100_nm_grains": 48, "lattice_thermal_diffusivity_mm2_per_s": 1.1, "isochoric_heat_capacity_MJ_per_m3_K": 1.74, "heat_carriers": {"median_free_path_nm": 10, "median_speed_km_per_s": 2.5, "median_lifetime_ps": 3.9, "percent_of_heat_capacity_that_carries_half_the_heat": 1.6}, "frequency_below_which_heat_is_carried_cm-1": {"50%": 60, "90%": 130}, "percent_of_heat_by_frequency_cm-1": {"0 to 20": 5, "20 to 40": 27, "40 to 60": 18, "60 to 80": 17, "80 to 100": 13, "100 to 120": 8, "120 to 140": 5, "140 to 160": 4, "over 160": 3}, "percent_of_heat_by_branch": {"1": 20, "2": 17, "3": 18, "4": 6, "5": 7, "6": 5, "7 to 33": 27}, "modes_that_carry_the_most_heat": [{"branch": 3, "at": "q = (1/15, 0, 0)", "equivalent_wavevectors": 6, "frequency_cm-1": 30, "speed_km_per_s": 5.0, "lifetime_ps": 20, "percent_of_heat": 6.5}, {"branch": 2, "at": "q = (1/15, 0, 0)", "equivalent_wavevectors": 6, "frequency_cm-1": 18, "speed_km_per_s": 3.0, "lifetime_ps": 28, "percent_of_heat": 3.2}, {"branch": 3, "at": "q = (0, 0, 1/3)", "equivalent_wavevectors": 2, "frequency_cm-1": 30, "speed_km_per_s": 4.3, "lifetime_ps": 26, "percent_of_heat": 3.1}, {"branch": 1, "at": "q = (1/15, 0, 1/3)", "equivalent_wavevectors": 6, "frequency_cm-1": 26, "speed_km_per_s": 2.7, "lifetime_ps": 30, "percent_of_heat": 3.0}, {"branch": 1, "at": "q = (0, 1/15, 1/3)", "equivalent_wavevectors": 6, "frequency_cm-1": 26, "speed_km_per_s": 2.7, "lifetime_ps": 30, "percent_of_heat": 2.9}, {"branch": 5, "at": "q = (1/15, 1/15, 1/3)", "equivalent_wavevectors": 12, "frequency_cm-1": 59, "speed_km_per_s": 4.4, "lifetime_ps": 4.6, "percent_of_heat": 1.8}, {"branch": 1, "at": "q = (1/15, 0, 0)", "equivalent_wavevectors": 6, "frequency_cm-1": 17, "speed_km_per_s": 2.9, "lifetime_ps": 16, "percent_of_heat": 1.7}, {"branch": 2, "at": "q = (1/15, 0, 1/3)", "equivalent_wavevectors": 6, "frequency_cm-1": 26, "speed_km_per_s": 2.8, "lifetime_ps": 16, "percent_of_heat": 1.7}], "heat_capacity_weighted_anharmonic_linewidth_percent_of_frequency": 3.2, "cubic_forces_at_classical_thermal_displacements_percent_of_harmonic": 28, "four_phonon_percent_of_heat_carrying_phonons_scattering": 12, "tunnelling_percent_of_conductivity": 10}, "ground_state": {"method": "r²SCAN", "program": "dft", "energy_above_hull_meV_per_atom": 7, "magnetic_order": "none"}, "notes_on_the_results": {"notes": ["The conductivity would be 16% higher without four-phonon scattering, and 1% lower in the relaxation-time approximation.", "Our own correction for the longest sound waves, which phono3py's mesh samples poorly, gives 10% of the conductivity.", "The grains' walls are taken to scatter every phonon. The conductivity in grains includes 0.21 W/(m K) of tunnelling, which was calculated again with the walls' scattering added to the modes' widths. The values by axis within one grain include tunnelling.", "Tunnelling isn't calculated again for the mean values without four-phonon scattering and with one isotope of each element, but is held at 0.21 W/(m K).", "By the fitted force constants, the lowest optical mode at Γ is 56 cm⁻¹, moving the atoms mostly perpendicular to c, with 38% of its kinetic energy on Sr (38% on Sr2), 34% on As (26% on As1) and 27% on Cu; and the lowest mode of the waves that double the cell, at A, is 30 cm⁻¹, moving the atoms mostly perpendicular to c, with 39% of its kinetic energy on Sr (22% on Sr1 and 16% on Sr2), 33% on As (31% on As1) and 28% on Cu. Under 40 cm⁻¹ the fit can be off by tens of cm⁻¹, and can hide a weak instability. A mode can be low because its atoms are heavy, so these shares needn't show which atom is held most loosely.", "A separate calculation of its harmonic spectrum, by frozen waves, found no imaginary mode at its own wavevectors.", "The remaining notes are on the crystal's structure and ground state.", "At its size, the gap in r²SCAN is typically 20 to 40% too narrow, by our tests, and can be under half the real one."]}, "run_times": {"this_property": ["Drawing of randomly displaced supercells: 1 s on 4 vCPUs (Intel Xeon).", "r²SCAN single point, 78 runs: from 10 s (44 atoms, 6 k-points) to 28 s (55 atoms, 12 k-points) on 16 vCPUs (AMD EPYC), summing to 19 min.", "r²SCAN single point, 18 runs: from 25 s to 32 s (both of those: 33 atoms, 8 k-points) on 4 vCPUs (AMD EPYC), summing to 8.4 min.", "r²SCAN DFPT permittivity and Born charges with their ground state (11 atoms, 98 k-points, 242-point k-mesh for the density and further k-points of its own for the field's response): 90 s on 16 vCPUs (AMD EPYC).", "phono3py and FourPhonon, phonon Boltzmann transport with three-phonon scattering and randomly sampled four-phonon processes, after a fit of force constants to given forces (11 atoms, 675 three-phonon q-points): 3.2 min on 16 vCPUs (AMD EPYC).", "Together these used 6.8 vCPU-hours."]}}